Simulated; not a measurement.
{"formula": "MgVP2O7", "space_group": "P-1", "property": "refractive index and optical absorption", "method": {"name": "r²SCAN+U by independent particles, moved to HSE06's gap, without excitons, local fields, phonons or spin–orbit coupling", "program": "dft", "known_error": "We have no test on magnets, and in our tests on 54 other crystals with direct gaps over 1.2 eV, it missed the refractive index measured below the gap by 3% on average."}, "notes": ["In a magnet one shift for all transitions is crude, and those within an ion's own shell, which colour many such crystals, are missing.", "The onsets share the error of HSE06's gap. In our tests on seven magnetic oxides of Ti or V, HSE06's gap was 0.9 to 2.2 eV wider than the measured one.", "The remaining notes are on the crystal's structure and ground state.", "In our tests on oxides, the gap in r²SCAN with a U missed measured ones by 0.5 eV on average, and was about as often too wide as too narrow.", "r²SCAN+U can choose the wrong magnetic order, or give one to a crystal that really has none."], "caution": "Some of these results are doubtful; see the notes after them.", "structure": {"cell": {"a": 5.315, "b": 6.507, "c": 7.395, "alpha": 80.3, "beta": 84.06, "gamma": 72.8}, "sites": [["Mg", "2i", 0.1858, 0.3473, 0.3465], ["V", "2i", 0.1888, 0.8404, 0.8396], ["P", "2i", 0.28, 0.3152, 0.9084], ["P", "2i", 0.2808, 0.8129, 0.4033], ["O", "2i", 0.1176, 0.652, 0.427], ["O", "2i", 0.1222, 0.5408, 0.8247], ["O", "2i", 0.1219, 0.151, 0.929], ["O", "2i", 0.1287, 0.0472, 0.3371], ["O", "2i", 0.409, 0.3122, 0.0835], ["O", "2i", 0.4341, 0.7919, 0.5721], ["O", "2i", 0.4852, 0.7536, 0.237]], "relaxed_in": "r²SCAN+U (U = 1 eV on V)", "starting_structure": "a calculated one from the Alexandria database"}, "values": {"refractive_index_at_long_wavelengths": 1.68, "electronic_permittivity": 2.81, "refractive_index_at_589_nm": 1.69, "refractive_index_at_589_nm_by_polarisation": {"at 32° from c": 1.68, "at 49° from a": 1.69, "at 30° from b": 1.7}, "birefringence_at_long_wavelengths": 0.013, "birefringence_at_589_nm": 0.014, "abbe_number": 69, "onset_of_direct_absorption_at_1_per_μm_eV": 4.65, "onset_above_band_gap_eV": 0.38, "onset_of_direct_absorption_at_10_per_μm_eV": 7.95, "direct_absorption_at_589_nm_per_μm": 0, "efficiency_of_an_ideal_solar_cell_0.5_μm_thick_by_direct_absorption_percent": 0.0}, "ground_state": {"method": "r²SCAN+U", "program": "dft", "energy_above_hull_meV_per_atom": 18, "magnetic_order": "antiferromagnetic"}, "notes_on_the_results": {"notes": ["Every transition is moved up by 0.96 eV, which makes the least direct gap 4.28 eV, as in HSE06. That is also its band gap, to within 0.02 eV.", "The transition across r²SCAN+U's least direct gap, at Γ, is forbidden or nearly so: its Kane energy 2|p|²/m is under 0.01 eV. No transition at that point up to 3.0 eV higher has a mean Kane energy of 1 eV.", "Direct absorption that is under 1 per μm, but can still matter in a thick piece, begins at the least direct gap of 4.28 eV.", "Some polarisation reaches 1 per μm at 4.60 eV, but from 5.13 to 5.64 eV none does, and only at 5.70 eV do they all. The first polarisation lies at 13° from b and the last at 26° from a, 62° apart. In between, the strongest absorption falls back to 0.15 per μm, at 5.21 eV.", "Up to 11 eV, the mean ε₂, smoothed by 0.1 eV, has peaks of 0.22 at 5.9 eV and 2.3 at 9.4 eV.", "A weaker band lies below the main absorption, and the onset at 1 per μm may be either's.", "The remaining notes are on the crystal's structure and ground state.", "Another structure of this formula, one from the Materials Project in space group P2_1/c, lies 9 meV per atom below the crystal."]}, "run_times": {"this_property": ["HSE06 single point with band energies (22 atoms, 24 k-points, bands at 4 k-points, spin-polarised): 51 s on 16 vCPUs (AMD EPYC).", "r²SCAN+U single point with independent-particle optics (22 atoms, 168 k-points, 84-point k-mesh for the optics, 142 bands, k·p interpolation between the k-points, spin-polarised): 1.7 min on 16 vCPUs (Intel Xeon).", "r²SCAN+U single point with independent-particle optics (22 atoms, 168 k-points, 1 k-point for the optics, 43 empty bands, spin-polarised): 1.7 min on 16 vCPUs (AMD EPYC).", "Together these used 68 vCPU-minutes."]}}